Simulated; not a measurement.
{"formula": "Sr2Ag4ZnAl3", "space_group": "P-4m2", "property": "electric field gradients and quadrupole couplings", "method": {"name": "r²SCAN", "program": "dft", "known_error": "In our tests on 74 crystals, 83 quadrupole couplings of various elements lay typically 10% from the measured ones, and within 25% four times in five, though small ones can be far off."}, "caution": "Some of these results are doubtful; see the notes after them.", "structure": {"cell": {"a": 4.584, "c": 10.473}, "sites": [["Sr", "2g", 0, 0.5, 0.2512], ["Ag", "1a", 0, 0, 0], ["Ag", "1b", 0.5, 0.5, 0], ["Ag", "2g", 0, 0.5, 0.6271], ["Zn", "1c", 0.5, 0.5, 0.5], ["Al", "1d", 0, 0, 0.5], ["Al", "2g", 0, 0.5, 0.8769]], "relaxed_in": "r²SCAN", "starting_structure": "a calculated one from the Alexandria database"}, "values": {"sites": null}, "ground_state": {"method": "r²SCAN", "program": "dft", "energy_above_hull_meV_per_atom": 69, "magnetic_order": "none"}, "notes_on_the_results": {"notes": ["The gradients are for atoms at rest. Vzz is the tensor's principal value of largest size, in 10²¹ V/m², and η its asymmetry. C_Q is the size of eQVzz/h, for ²⁷Al, which has spin 5/2 and Q = +146.6 mb (Stone, IAEA, INDC(NDS)-0833, 2021). A site's number counts its element's sites in the structure's order. None is given as a value, since a gradient at Al didn't settle.", "At Al1, Vzz = −0.61 along c and η = 0, so ²⁷Al has C_Q = 2.17 MHz and its highest NQR line at 0.652 MHz. A coarser mesh of k-points changes it by 5%.", "The gradient at Al2 didn't settle, since its Vzz of about +0.18 changes by 0.06 on a coarser mesh of k-points.", "By Löwdin's projections, Al1's p orbital along the axis of Vzz holds 0.88 electrons, and the two across it 0.92 each on average. These counts move charge from anions to cations, so they compare only between sites with like neighbours, and to about 0.03 electron. In our tests an imbalance of under 0.2 electron followed the gradient poorly.", "Vzz at other sites: Sr −1.09 (with η = 0.83, so of unsure sign), Ag1 +3.95, Ag2 +3.14, Ag3 +3.69, Zn +3.61.", "At another element's site that isn't called unsure, a coarser mesh of k-points may change the gradient by up to a quarter, or by 0.04 × 10²¹ V/m² where it is small."]}, "run_times": {"this_property": ["r²SCAN single point with electric field gradients (10 atoms, 1,800 k-points): 29 s on 16 vCPUs (AMD EPYC).", "r²SCAN single point with electric field gradients (10 atoms, 800 k-points): 44 s on 4 vCPUs (AMD EPYC).", "r²SCAN single point (10 atoms, 384 k-points): 44 s on 4 vCPUs (Intel Xeon).", "Together these used 14 vCPU-minutes."]}}